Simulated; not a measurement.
{"material": "amorphous Sr₀.₈Al₀.₂O₀.₆₇N₀.₂₉ on 4H-SiC", "family": "amorphous insulators on GaN and silicon carbide", "design": {"channel": "4H-SiC", "host": "Sr", "guest": "Al", "share": 0.2, "nitrogen": 0.3}, "what": "one periodic stack of amorphous Sr₀.₈Al₀.₂O₀.₆₇N₀.₂₉ and 4H-SiC(0001), with two interfaces", "formula": "Al10Sr42C120H24N18O42Si120", "method": "Quenched from the melt with the learned potential PET-MAD, and partly relaxed in r²SCAN with the channel's inner planes held. The barriers use this stack's line-up, HSE06 edges for the channel, and dielectric-dependent PBE0 edges for the vibrating glass. The channel is two mirrored halves, whose backs are capped with hydrogen and face each other across a gap.", "check_against_measurements": {"summary": "Barriers for holes were compared with 18 photoemission values from three groups, mostly of simple oxides on GaN. A change of insulator within one group's values was 0.63 eV off, against 1.03 eV for predicting no change, but among the metal oxides alone it was hardly better than predicting no change. Barriers for electrons failed the same check (1.6 eV off, no better than no change), and oxynitrides, the interface's own dipole and the other properties are unchecked.", "properties": {"barrier for holes": {"bar": "missed, with an error in a change of 0.63 eV, where 0.5 was allowed and predicting no change gives 1.03", "least_change_taken_as_resolved": "0.65 eV"}}, "failed": {"barrier for electrons": "an error in a change of 1.63 eV, against a bar of 0.50 and 1.60 for predicting no change"}}, "known_limit": "Against 12 measured cases on GaN and SiC, ten of this method's conduction edges were within about 0.8 eV, as often high as low. MgO's was about 3 eV too low, and that of an oxide of Al and Ti 1.5 eV too high. So a change in the barrier for electrons between insulators was no better than predicting none.", "caveats": ["By our own rule, a cell is partly crystallised if its cations' strongest Bragg peak is over half a perfect crystal's. Glassy ones have 0.15 to 0.4 of it, and some lie between.", "The hybrid's gaps of these glasses can miss those of real films by about 2 eV either way. Silica's is 9.9 eV against a measured 8.9 (Afanas'ev and Stesmans, 2000), and MgO's barriers on GaN are 2.3 eV for holes and 0.1 for electrons, against a measured 1.2 and 2.8 (Supardan and colleagues, 2019)."], "quench_ps": 13.8, "partly_crystallised": false, "strongest_bragg_peak_of_the_cations": 0.161, "barriers_ev": {"electrons": null, "holes": null}, "r2scan_gap_at_one_k_point_ev": 0.023, "largest_force_left_ev_angstrom": 0.131, "structure_from_learned_potential": {"lattice_angstrom": [[9.228, 5.328, 0.0], [-9.228, 5.328, 0.0], [0.0, 0.0, 53.593]], "sites_fractional": [["Si", 0.0011, 0.4995, 0.5102], ["Si", 0.1561, 0.8305, 0.5155], ["Si", 0.0019, 0.0026, 0.5088], ["Si", 0.1673, 0.3332, 0.5097], ["Si", 0.3294, 0.6655, 0.5145], ["Si", 0.332, 0.1663, 0.5117], ["Si", 0.495, 0.4981, 0.5108], ["Si", 0.677, 0.8327, 0.5131], ["Si", 0.5008, 0.0117, 0.5165], ["Si", 0.6691, 0.3392, 0.51], ["Si", 0.8362, 0.6689, 0.5061], ["Si", 0.8326, 0.1663, 0.5116], ["C", 0.1664, 0.6691, 0.5009], ["C", 0.3296, 0.9973, 0.5016], ["C", 0.169, 0.168, 0.499], ["C", 0.3316, 0.5024, 0.4994], ["C", 0.5041, 0.8371, 0.504], ["C", 0.4987, 0.3331, 0.499], ["C", 0.6657, 0.6646, 0.4992], ["C", 0.8333, 0.0013, 0.4996], ["C", 0.6675, 0.1694, 0.5005], ["C", 0.8366, 0.5023, 0.4986], ["C", 0.9999, 0.8361, 0.4985], ["C", 0.9989, 0.3315, 0.4988], ["Si", 0.1678, 0.668, 0.4653], ["Si", 0.3329, 0.9987, 0.4658], ["Si", 0.1672, 0.1665, 0.4638], ["Si", 0.3328, 0.501, 0.4644], ["Si", 0.5004, 0.8347, 0.4663], ["Si", 0.4991, 0.3325, 0.4642], ["Si", 0.6659, 0.6665, 0.4638], ["Si", 0.8329, 0.0002, 0.4642], ["Si", 0.6658, 0.1661, 0.4649], ["Si", 0.834, 0.5001, 0.4633], ["Si", 0.001, 0.8343, 0.4635], ["Si", 0.9998, 0.333, 0.464], ["C", 0.1667, 0.5, 0.4527], ["C", 0.3333, 0.8333, 0.4527], ["C", 0.1667, 1.0, 0.4527], ["C", 0.3333, 0.3333, 0.4527], ["C", 0.5, 0.6667, 0.4527], ["C", 0.5, 0.1667, 0.4527], ["C", 0.6667, 0.5, 0.4527], ["C", 0.8333, 0.8333, 0.4527], ["C", 0.6667, 1.0, 0.4527], ["C", 0.8333, 0.3333, 0.4527], ["C", 0.0, 0.6667, 0.4527], ["C", 0.0, 0.1667, 0.4527], ["Si", 0.1667, 0.5, 0.4174], ["Si", 0.3333, 0.8333, 0.4174], ["Si", 0.1667, 1.0, 0.4174], ["Si", 0.3333, 0.3333, 0.4174], ["Si", 0.5, 0.6667, 0.4174], ["Si", 0.5, 0.1667, 0.4174], ["Si", 0.6667, 0.5, 0.4174], ["Si", 0.8333, 0.8333, 0.4174], ["Si", 0.6667, 1.0, 0.4174], ["Si", 0.8333, 0.3333, 0.4174], ["Si", 0.0, 0.6667, 0.4174], ["Si", 0.0, 0.1667, 0.4174], ["C", 0.1667, 0.6667, 0.4056], ["C", 0.3333, 0.0, 0.4056], ["C", 0.1667, 0.1667, 0.4056], ["C", 0.3333, 0.5, 0.4056], ["C", 0.5, 0.8333, 0.4056], ["C", 0.5, 0.3333, 0.4056], ["C", 0.6667, 0.6667, 0.4056], ["C", 0.8333, 0.0, 0.4056], ["C", 0.6667, 0.1667, 0.4056], ["C", 0.8333, 0.5, 0.4056], ["C", 0.0, 0.8333, 0.4056], ["C", 0.0, 0.3333, 0.4056], ["Si", 0.1667, 0.6667, 0.3704], ["Si", 0.3333, 0.0, 0.3704], ["Si", 0.1667, 0.1667, 0.3704], ["Si", 0.3333, 0.5, 0.3704], ["Si", 0.5, 0.8333, 0.3704], ["Si", 0.5, 0.3333, 0.3704], ["Si", 0.6667, 0.6667, 0.3704], ["Si", 0.8333, 0.0, 0.3704], ["Si", 0.6667, 0.1667, 0.3704], ["Si", 0.8333, 0.5, 0.3704], ["Si", 0.0, 0.8333, 0.3704], ["Si", 0.0, 0.3333, 0.3704], ["C", 1.0, 0.5, 0.3588], ["C", 0.1667, 0.8333, 0.3588], ["C", 0.0, 0.0, 0.3588], ["C", 0.1667, 0.3333, 0.3588], ["C", 0.3333, 0.6667, 0.3588], ["C", 0.3333, 0.1667, 0.3588], ["C", 0.5, 0.5, 0.3588], ["C", 0.6667, 0.8333, 0.3588], ["C", 0.5, 1.0, 0.3588], ["C", 0.6667, 0.3333, 0.3588], ["C", 0.8333, 0.6667, 0.3588], ["C", 0.8333, 0.1667, 0.3588], ["Si", 1.0, 0.5, 0.3234], ["Si", 0.1667, 0.8333, 0.3234], ["Si", 0.0, 0.0, 0.3234], ["Si", 0.1667, 0.3333, 0.3234], ["Si", 0.3333, 0.6667, 0.3234], ["Si", 0.3333, 0.1667, 0.3234], ["Si", 0.5, 0.5, 0.3234], ["Si", 0.6667, 0.8333, 0.3234], ["Si", 0.5, 1.0, 0.3234], ["Si", 0.6667, 0.3333, 0.3234], ["Si", 0.8333, 0.6667, 0.3234], ["Si", 0.8333, 0.1667, 0.3234], ["C", 0.1667, 0.6667, 0.3116], ["C", 0.3333, 0.0, 0.3116], ["C", 0.1667, 0.1667, 0.3116], ["C", 0.3333, 0.5, 0.3116], ["C", 0.5, 0.8333, 0.3116], ["C", 0.5, 0.3333, 0.3116], ["C", 0.6667, 0.6667, 0.3116], ["C", 0.8333, 0.0, 0.3116], ["C", 0.6667, 0.1667, 0.3116], ["C", 0.8333, 0.5, 0.3116], ["C", 0.0, 0.8333, 0.3116], ["C", 0.0, 0.3333, 0.3116], ["H", 0.1667, 0.6667, 0.2917], ["H", 0.3333, 0.0, 0.2917], ["H", 0.1667, 0.1667, 0.2917], ["H", 0.3333, 0.5, 0.2917], ["H", 0.5, 0.8333, 0.2917], ["H", 0.5, 0.3333, 0.2917], ["H", 0.6667, 0.6667, 0.2917], ["H", 0.8333, 0.0, 0.2917], ["H", 0.6667, 0.1667, 0.2917], ["H", 0.8333, 0.5, 0.2917], ["H", 0.0, 0.8333, 0.2917], ["H", 0.0, 0.3333, 0.2917], ["Si", 0.9924, 0.4966, 0.9987], ["Si", 0.1703, 0.8332, 0.9982], ["Si", 0.9902, 0.0054, 0.9962], ["Si", 0.1645, 0.3364, 0.9966], ["Si", 0.342, 0.6692, 0.9995], ["Si", 0.3296, 0.1644, 0.9971], ["Si", 0.5006, 0.4995, 0.9992], ["Si", 0.6662, 0.8577, 0.0038], ["Si", 0.5204, 0.0011, 0.0047], ["Si", 0.6659, 0.3303, 0.9985], ["Si", 0.8369, 0.6735, 0.9968], ["Si", 0.8089, 0.1421, 0.0029], ["C", 0.1681, 0.6642, 0.0102], ["C", 0.3406, 0.9999, 0.0099], ["C", 0.1642, 0.1681, 0.0094], ["C", 0.3323, 0.4985, 0.0106], ["C", 0.4934, 0.8274, 0.0155], ["C", 0.4991, 0.3329, 0.0109], ["C", 0.6672, 0.6765, 0.0088], ["C", 0.8378, 0.0002, 0.0154], ["C", 0.6678, 0.1753, 0.0151], ["C", 0.8293, 0.5033, 0.0104], ["C", 0.0034, 0.8382, 0.0093], ["C", 0.9898, 0.3236, 0.0091], ["Si", 0.1663, 0.6659, 0.0462], ["Si", 0.3343, 0.0002, 0.0464], ["Si", 0.166, 0.1672, 0.0455], ["Si", 0.3328, 0.4988, 0.0463], ["Si", 0.4982, 0.8316, 0.0491], ["Si", 0.4994, 0.3329, 0.0463], ["Si", 0.6672, 0.6685, 0.0462], ["Si", 0.8353, 0.0003, 0.0488], ["Si", 0.6671, 0.1691, 0.0488], ["Si", 0.833, 0.501, 0.0461], ["Si", 0.0006, 0.8345, 0.0456], ["Si", 0.998, 0.3313, 0.046], ["C", 0.1667, 0.5, 0.0586], ["C", 0.3333, 0.8333, 0.0586], ["C", 0.1667, 1.0, 0.0586], ["C", 0.3333, 0.3333, 0.0586], ["C", 0.5, 0.6667, 0.0586], ["C", 0.5, 0.1667, 0.0586], ["C", 0.6667, 0.5, 0.0586], ["C", 0.8333, 0.8333, 0.0586], ["C", 0.6667, 1.0, 0.0586], ["C", 0.8333, 0.3333, 0.0586], ["C", 0.0, 0.6667, 0.0586], ["C", 0.0, 0.1667, 0.0586], ["Si", 0.1667, 0.5, 0.094], ["Si", 0.3333, 0.8333, 0.094], ["Si", 0.1667, 1.0, 0.094], ["Si", 0.3333, 0.3333, 0.094], ["Si", 0.5, 0.6667, 0.094], ["Si", 0.5, 0.1667, 0.094], ["Si", 0.6667, 0.5, 0.094], ["Si", 0.8333, 0.8333, 0.094], ["Si", 0.6667, 1.0, 0.094], ["Si", 0.8333, 0.3333, 0.094], ["Si", 0.0, 0.6667, 0.094], ["Si", 0.0, 0.1667, 0.094], ["C", 0.1667, 0.6667, 0.1057], ["C", 0.3333, 0.0, 0.1057], ["C", 0.1667, 0.1667, 0.1057], ["C", 0.3333, 0.5, 0.1057], ["C", 0.5, 0.8333, 0.1057], ["C", 0.5, 0.3333, 0.1057], ["C", 0.6667, 0.6667, 0.1057], ["C", 0.8333, 0.0, 0.1057], ["C", 0.6667, 0.1667, 0.1057], ["C", 0.8333, 0.5, 0.1057], ["C", 0.0, 0.8333, 0.1057], ["C", 0.0, 0.3333, 0.1057], ["Si", 0.1667, 0.6667, 0.141], ["Si", 0.3333, 0.0, 0.141], ["Si", 0.1667, 0.1667, 0.141], ["Si", 0.3333, 0.5, 0.141], ["Si", 0.5, 0.8333, 0.141], ["Si", 0.5, 0.3333, 0.141], ["Si", 0.6667, 0.6667, 0.141], ["Si", 0.8333, 0.0, 0.141], ["Si", 0.6667, 0.1667, 0.141], ["Si", 0.8333, 0.5, 0.141], ["Si", 0.0, 0.8333, 0.141], ["Si", 0.0, 0.3333, 0.141], ["C", 1.0, 0.5, 0.1526], ["C", 0.1667, 0.8333, 0.1526], ["C", 0.0, 0.0, 0.1526], ["C", 0.1667, 0.3333, 0.1526], ["C", 0.3333, 0.6667, 0.1526], ["C", 0.3333, 0.1667, 0.1526], ["C", 0.5, 0.5, 0.1526], ["C", 0.6667, 0.8333, 0.1526], ["C", 0.5, 1.0, 0.1526], ["C", 0.6667, 0.3333, 0.1526], ["C", 0.8333, 0.6667, 0.1526], ["C", 0.8333, 0.1667, 0.1526], ["Si", 1.0, 0.5, 0.1879], ["Si", 0.1667, 0.8333, 0.1879], ["Si", 0.0, 0.0, 0.1879], ["Si", 0.1667, 0.3333, 0.1879], ["Si", 0.3333, 0.6667, 0.1879], ["Si", 0.3333, 0.1667, 0.1879], ["Si", 0.5, 0.5, 0.1879], ["Si", 0.6667, 0.8333, 0.1879], ["Si", 0.5, 1.0, 0.1879], ["Si", 0.6667, 0.3333, 0.1879], ["Si", 0.8333, 0.6667, 0.1879], ["Si", 0.8333, 0.1667, 0.1879], ["C", 0.1667, 0.6667, 0.1997], ["C", 0.3333, 0.0, 0.1997], ["C", 0.1667, 0.1667, 0.1997], ["C", 0.3333, 0.5, 0.1997], ["C", 0.5, 0.8333, 0.1997], ["C", 0.5, 0.3333, 0.1997], ["C", 0.6667, 0.6667, 0.1997], ["C", 0.8333, 0.0, 0.1997], ["C", 0.6667, 0.1667, 0.1997], ["C", 0.8333, 0.5, 0.1997], ["C", 0.0, 0.8333, 0.1997], ["C", 0.0, 0.3333, 0.1997], ["H", 0.1667, 0.6667, 0.2197], ["H", 0.3333, 0.0, 0.2197], ["H", 0.1667, 0.1667, 0.2197], ["H", 0.3333, 0.5, 0.2197], ["H", 0.5, 0.8333, 0.2197], ["H", 0.5, 0.3333, 0.2197], ["H", 0.6667, 0.6667, 0.2197], ["H", 0.8333, 0.0, 0.2197], ["H", 0.6667, 0.1667, 0.2197], ["H", 0.8333, 0.5, 0.2197], ["H", 0.0, 0.8333, 0.2197], ["H", 0.0, 0.3333, 0.2197], ["O", 0.1937, 0.4697, 0.6422], ["Sr", 0.4092, 0.5884, 0.8022], ["O", 0.0214, 0.6902, 0.8386], ["N", 0.11, 0.8152, 0.546], ["O", 0.6359, 0.6676, 0.8239], ["Sr", 0.2856, 0.7773, 0.8387], ["Sr", 0.7063, 0.7937, 0.6218], ["O", 0.1845, 0.8349, 0.9675], ["O", 0.4917, 0.5028, 0.5406], ["Sr", 0.7082, 0.9641, 0.8312], ["O", 0.1182, 0.8529, 0.8978], ["O", 0.4739, 0.9873, 0.612], ["Sr", 0.5297, 0.8318, 0.566], ["O", 0.1156, 0.717, 0.62], ["Al", 0.5551, 0.6797, 0.7366], ["N", 0.2207, 0.3154, 0.7858], ["N", 0.5977, 0.6585, 0.7694], ["Al", 0.6625, 0.2257, 0.7773], ["Sr", 0.4627, 0.3767, 0.7608], ["O", 0.8702, 0.7074, 0.5954], ["Sr", 0.2233, 0.4738, 0.7272], ["O", 0.8272, 0.3123, 0.632], ["Sr", 0.0514, 0.6165, 0.5769], ["O", 0.0449, 0.3695, 0.5834], ["Al", 0.0435, 0.7226, 0.8055], ["Sr", 0.6772, 0.6871, 0.8747], ["O", 0.673, 0.3613, 0.5403], ["Sr", 0.059, 0.0193, 0.783], ["O", 0.4549, 0.8323, 0.8058], ["Sr", 0.6399, 0.9401, 0.7682], ["O", 0.1859, 0.9099, 0.8021], ["N", 0.3522, 0.0205, 0.8586], ["Sr", 0.3689, 0.1459, 0.6252], ["O", 0.4985, 0.0734, 0.7663], ["Sr", 0.5488, 0.2351, 0.8887], ["N", 0.0732, 0.5962, 0.7868], ["O", 0.6236, 0.126, 0.6919], ["Sr", 0.0011, 0.5857, 0.8832], ["O", 0.8846, 0.7167, 0.7941], ["O", 0.7396, 0.4846, 0.875], ["N", 0.5623, 0.7902, 0.661], ["Sr", 0.9451, 0.9592, 0.5711], ["O", 0.3813, 0.6941, 0.9695], ["Al", 0.3016, 0.9143, 0.8882], ["O", 0.6854, 0.8575, 0.7232], ["Sr", 0.8369, 0.2065, 0.7153], ["O", 0.808, 0.2888, 0.7551], ["Sr", 0.7353, 0.7447, 0.6858], ["Sr", 0.3938, 0.4941, 0.6657], ["Sr", 0.9794, 0.3324, 0.79], ["O", 0.7227, 0.155, 0.8024], ["O", 0.5099, 0.4882, 0.9682], ["N", 0.944, 0.011, 0.9659], ["Sr", 0.9159, 0.2362, 0.9502], ["Sr", 0.5344, 0.2968, 0.6957], ["N", 0.5386, 0.707, 0.9111], ["Al", 0.4971, 0.3165, 0.9567], ["Sr", 0.1132, 0.9717, 0.942], ["O", 0.5134, 0.3573, 0.9243], ["Sr", 0.7044, 0.1676, 0.587], ["O", 0.1078, 0.9811, 0.6091], ["O", 0.8817, 0.7401, 0.6468], ["O", 0.8343, 0.6765, 0.9662], ["N", 0.6556, 0.3018, 0.9668], ["N", 0.4592, 0.9769, 0.9095], ["Sr", 0.0152, 0.5107, 0.6588], ["Sr", 0.644, 0.0749, 0.6481], ["Sr", 0.4947, 0.8721, 0.7007], ["Sr", 0.0696, 0.9379, 0.857], ["O", 0.8496, 0.1704, 0.5426], ["O", 0.7155, 0.8262, 0.5427], ["O", 0.2936, 0.7336, 0.8827], ["Sr", 0.7481, 0.509, 0.8285], ["Sr", 0.6887, 0.7905, 0.9518], ["Al", 0.5125, 0.2314, 0.5559], ["O", 0.1544, 0.3214, 0.5402], ["Al", 0.4549, 0.8073, 0.9023], ["O", 0.9709, 0.4492, 0.9218], ["Al", 0.0032, 0.7958, 0.6205], ["N", 0.6611, 0.9988, 0.9803], ["O", 0.4012, 0.7175, 0.7396], ["Sr", 0.7017, 0.4542, 0.6254], ["N", 0.5021, 0.3429, 0.655], ["Sr", 0.2853, 0.9705, 0.5762], ["O", 0.339, 0.1827, 0.5424], ["O", 0.1631, 0.3652, 0.9661], ["Al", 0.7309, 0.7387, 0.7948], ["Sr", 0.2973, 0.8185, 0.7689], ["O", 0.0297, 0.4201, 0.7002], ["O", 0.9835, 0.4709, 0.5403], ["Sr", 0.3518, 0.723, 0.6259], ["Sr", 0.0125, 0.25, 0.6213], ["O", 0.318, 0.6531, 0.5448], ["Sr", 0.4562, 0.0095, 0.9534], ["N", 0.4991, 0.5191, 0.7154], ["N", 0.1728, 0.2903, 0.7632], ["Sr", 0.8462, 0.5412, 0.7613], ["O", 0.8446, 0.9174, 0.8604], ["N", 0.6343, 0.3679, 0.7895], ["O", 0.8081, 0.0224, 0.6007], ["N", 0.5273, 0.2976, 0.5878], ["Sr", 0.7832, 0.4938, 0.9361], ["Sr", 0.6986, 0.5756, 0.5634], ["Sr", 0.4422, 0.0993, 0.814], ["Sr", 0.1553, 0.6197, 0.9492], ["O", 0.4925, 0.6553, 0.5969], ["O", 0.8197, 0.9335, 0.7943], ["Sr", 0.3661, 0.4749, 0.9332], ["Al", 0.0067, 0.3296, 0.5524], ["N", 0.5102, 0.05, 0.548], ["Sr", 0.3332, 0.4353, 0.5743], ["N", 0.3299, 0.1594, 0.9653]]}, "structure_after_r2scan": {"lattice_angstrom": [[9.228, 5.328, 0.0], [-9.228, 5.328, 0.0], [0.0, 0.0, 53.593]], "sites_fractional": [["Si", 0.0009, 0.4979, 0.5102], ["Si", 0.155, 0.829, 0.5156], ["Si", 0.0017, 0.0023, 0.5084], ["Si", 0.1664, 0.3319, 0.5097], ["Si", 0.3295, 0.6645, 0.5149], ["Si", 0.3338, 0.1663, 0.5123], ["Si", 0.4949, 0.4972, 0.511], ["Si", 0.6782, 0.8313, 0.5129], ["Si", 0.5009, 0.009, 0.5163], ["Si", 0.6678, 0.3378, 0.5102], ["Si", 0.8351, 0.6674, 0.5048], ["Si", 0.8302, 0.1644, 0.5112], ["C", 0.1663, 0.6681, 0.5011], ["C", 0.3294, 0.9964, 0.5018], ["C", 0.1704, 0.168, 0.4992], ["C", 0.3311, 0.5015, 0.4997], ["C", 0.5041, 0.8351, 0.5042], ["C", 0.4985, 0.3327, 0.4991], ["C", 0.6648, 0.6629, 0.499], ["C", 0.8328, 0.0006, 0.4993], ["C", 0.6663, 0.1684, 0.5003], ["C", 0.8361, 0.5008, 0.4987], ["C", 0.999, 0.8349, 0.4988], ["C", 0.9982, 0.3303, 0.4987], ["Si", 0.1679, 0.6678, 0.4654], ["Si", 0.3329, 0.9985, 0.4659], ["Si", 0.1674, 0.1665, 0.464], ["Si", 0.3325, 0.5005, 0.4646], ["Si", 0.5005, 0.8342, 0.4664], ["Si", 0.4988, 0.3321, 0.4644], ["Si", 0.6656, 0.6658, 0.4637], ["Si", 0.8331, 0.0004, 0.4641], ["Si", 0.6656, 0.1659, 0.4649], ["Si", 0.8338, 0.4998, 0.4634], ["Si", 0.0004, 0.8342, 0.4634], ["Si", 0.9998, 0.3329, 0.464], ["C", 0.1667, 0.5, 0.4527], ["C", 0.3333, 0.8333, 0.4527], ["C", 0.1667, 1.0, 0.4527], ["C", 0.3333, 0.3333, 0.4527], ["C", 0.5, 0.6667, 0.4527], ["C", 0.5, 0.1667, 0.4527], ["C", 0.6667, 0.5, 0.4527], ["C", 0.8333, 0.8333, 0.4527], ["C", 0.6667, 1.0, 0.4527], ["C", 0.8333, 0.3333, 0.4527], ["C", 0.0, 0.6667, 0.4527], ["C", 0.0, 0.1667, 0.4527], ["Si", 0.1667, 0.5, 0.4174], ["Si", 0.3333, 0.8333, 0.4174], ["Si", 0.1667, 1.0, 0.4174], ["Si", 0.3333, 0.3333, 0.4174], ["Si", 0.5, 0.6667, 0.4174], ["Si", 0.5, 0.1667, 0.4174], ["Si", 0.6667, 0.5, 0.4174], ["Si", 0.8333, 0.8333, 0.4174], ["Si", 0.6667, 1.0, 0.4174], ["Si", 0.8333, 0.3333, 0.4174], ["Si", 0.0, 0.6667, 0.4174], ["Si", 0.0, 0.1667, 0.4174], ["C", 0.1667, 0.6667, 0.4056], ["C", 0.3333, 0.0, 0.4056], ["C", 0.1667, 0.1667, 0.4056], ["C", 0.3333, 0.5, 0.4056], ["C", 0.5, 0.8333, 0.4056], ["C", 0.5, 0.3333, 0.4056], ["C", 0.6667, 0.6667, 0.4056], ["C", 0.8333, 0.0, 0.4056], ["C", 0.6667, 0.1667, 0.4056], ["C", 0.8333, 0.5, 0.4056], ["C", 0.0, 0.8333, 0.4056], ["C", 0.0, 0.3333, 0.4056], ["Si", 0.1667, 0.6667, 0.3704], ["Si", 0.3333, 0.0, 0.3704], ["Si", 0.1667, 0.1667, 0.3704], ["Si", 0.3333, 0.5, 0.3704], ["Si", 0.5, 0.8333, 0.3704], ["Si", 0.5, 0.3333, 0.3704], ["Si", 0.6667, 0.6667, 0.3704], ["Si", 0.8333, 0.0, 0.3704], ["Si", 0.6667, 0.1667, 0.3704], ["Si", 0.8333, 0.5, 0.3704], ["Si", 0.0, 0.8333, 0.3704], ["Si", 0.0, 0.3333, 0.3704], ["C", 1.0, 0.5, 0.3588], ["C", 0.1667, 0.8333, 0.3588], ["C", 0.0, 0.0, 0.3588], ["C", 0.1667, 0.3333, 0.3588], ["C", 0.3333, 0.6667, 0.3588], ["C", 0.3333, 0.1667, 0.3588], ["C", 0.5, 0.5, 0.3588], ["C", 0.6667, 0.8333, 0.3588], ["C", 0.5, 1.0, 0.3588], ["C", 0.6667, 0.3333, 0.3588], ["C", 0.8333, 0.6667, 0.3588], ["C", 0.8333, 0.1667, 0.3588], ["Si", 1.0, 0.5, 0.3234], ["Si", 0.1667, 0.8333, 0.3234], ["Si", 0.0, 0.0, 0.3234], ["Si", 0.1667, 0.3333, 0.3234], ["Si", 0.3333, 0.6667, 0.3234], ["Si", 0.3333, 0.1667, 0.3234], ["Si", 0.5, 0.5, 0.3234], ["Si", 0.6667, 0.8333, 0.3234], ["Si", 0.5, 1.0, 0.3234], ["Si", 0.6667, 0.3333, 0.3234], ["Si", 0.8333, 0.6667, 0.3234], ["Si", 0.8333, 0.1667, 0.3234], ["C", 0.1667, 0.6667, 0.3116], ["C", 0.3333, 0.0, 0.3116], ["C", 0.1667, 0.1667, 0.3116], ["C", 0.3333, 0.5, 0.3116], ["C", 0.5, 0.8333, 0.3116], ["C", 0.5, 0.3333, 0.3116], ["C", 0.6667, 0.6667, 0.3116], ["C", 0.8333, 0.0, 0.3116], ["C", 0.6667, 0.1667, 0.3116], ["C", 0.8333, 0.5, 0.3116], ["C", 0.0, 0.8333, 0.3116], ["C", 0.0, 0.3333, 0.3116], ["H", 0.1667, 0.6667, 0.2917], ["H", 0.3333, 0.0, 0.2917], ["H", 0.1667, 0.1667, 0.2917], ["H", 0.3333, 0.5, 0.2917], ["H", 0.5, 0.8333, 0.2917], ["H", 0.5, 0.3333, 0.2917], ["H", 0.6667, 0.6667, 0.2917], ["H", 0.8333, 0.0, 0.2917], ["H", 0.6667, 0.1667, 0.2917], ["H", 0.8333, 0.5, 0.2917], ["H", 0.0, 0.8333, 0.2917], ["H", 0.0, 0.3333, 0.2917], ["Si", 0.9935, 0.4961, 0.9995], ["Si", 0.1703, 0.8319, 0.9984], ["Si", 0.9905, 0.0036, 0.9964], ["Si", 0.1663, 0.3364, 0.9968], ["Si", 0.3453, 0.6705, 0.9997], ["Si", 0.3291, 0.1625, 0.9971], ["Si", 0.5009, 0.4972, 0.999], ["Si", 0.6676, 0.8569, 0.0038], ["Si", 0.5212, 0.0012, 0.005], ["Si", 0.6666, 0.3285, 0.9988], ["Si", 0.8373, 0.6713, 0.9969], ["Si", 0.8098, 0.1413, 0.0033], ["C", 0.1698, 0.6642, 0.0103], ["C", 0.3402, 0.9989, 0.0099], ["C", 0.1646, 0.1676, 0.0093], ["C", 0.3343, 0.4986, 0.0105], ["C", 0.495, 0.8278, 0.0157], ["C", 0.4992, 0.3311, 0.0109], ["C", 0.6675, 0.6746, 0.0085], ["C", 0.8394, 0.9993, 0.0155], ["C", 0.6687, 0.1743, 0.0153], ["C", 0.8296, 0.5018, 0.0107], ["C", 0.0035, 0.8369, 0.0094], ["C", 0.9911, 0.3234, 0.0092], ["Si", 0.1668, 0.6658, 0.0463], ["Si", 0.3346, 1.0, 0.0463], ["Si", 0.1662, 0.1671, 0.0454], ["Si", 0.3332, 0.4988, 0.0463], ["Si", 0.4982, 0.8314, 0.0492], ["Si", 0.4993, 0.3325, 0.0462], ["Si", 0.6672, 0.6687, 0.0461], ["Si", 0.8355, 0.0, 0.0488], ["Si", 0.667, 0.169, 0.0489], ["Si", 0.8329, 0.5008, 0.0462], ["Si", 0.0007, 0.8342, 0.0455], ["Si", 0.9974, 0.3305, 0.0462], ["C", 0.1667, 0.5, 0.0586], ["C", 0.3333, 0.8333, 0.0586], ["C", 0.1667, 1.0, 0.0586], ["C", 0.3333, 0.3333, 0.0586], ["C", 0.5, 0.6667, 0.0586], ["C", 0.5, 0.1667, 0.0586], ["C", 0.6667, 0.5, 0.0586], ["C", 0.8333, 0.8333, 0.0586], ["C", 0.6667, 1.0, 0.0586], ["C", 0.8333, 0.3333, 0.0586], ["C", 0.0, 0.6667, 0.0586], ["C", 0.0, 0.1667, 0.0586], ["Si", 0.1667, 0.5, 0.094], ["Si", 0.3333, 0.8333, 0.094], ["Si", 0.1667, 1.0, 0.094], ["Si", 0.3333, 0.3333, 0.094], ["Si", 0.5, 0.6667, 0.094], ["Si", 0.5, 0.1667, 0.094], ["Si", 0.6667, 0.5, 0.094], ["Si", 0.8333, 0.8333, 0.094], ["Si", 0.6667, 1.0, 0.094], ["Si", 0.8333, 0.3333, 0.094], ["Si", 0.0, 0.6667, 0.094], ["Si", 0.0, 0.1667, 0.094], ["C", 0.1667, 0.6667, 0.1057], ["C", 0.3333, 0.0, 0.1057], ["C", 0.1667, 0.1667, 0.1057], ["C", 0.3333, 0.5, 0.1057], ["C", 0.5, 0.8333, 0.1057], ["C", 0.5, 0.3333, 0.1057], ["C", 0.6667, 0.6667, 0.1057], ["C", 0.8333, 0.0, 0.1057], ["C", 0.6667, 0.1667, 0.1057], ["C", 0.8333, 0.5, 0.1057], ["C", 0.0, 0.8333, 0.1057], ["C", 0.0, 0.3333, 0.1057], ["Si", 0.1667, 0.6667, 0.141], ["Si", 0.3333, 0.0, 0.141], ["Si", 0.1667, 0.1667, 0.141], ["Si", 0.3333, 0.5, 0.141], ["Si", 0.5, 0.8333, 0.141], ["Si", 0.5, 0.3333, 0.141], ["Si", 0.6667, 0.6667, 0.141], ["Si", 0.8333, 0.0, 0.141], ["Si", 0.6667, 0.1667, 0.141], ["Si", 0.8333, 0.5, 0.141], ["Si", 0.0, 0.8333, 0.141], ["Si", 0.0, 0.3333, 0.141], ["C", 1.0, 0.5, 0.1526], ["C", 0.1667, 0.8333, 0.1526], ["C", 0.0, 0.0, 0.1526], ["C", 0.1667, 0.3333, 0.1526], ["C", 0.3333, 0.6667, 0.1526], ["C", 0.3333, 0.1667, 0.1526], ["C", 0.5, 0.5, 0.1526], ["C", 0.6667, 0.8333, 0.1526], ["C", 0.5, 1.0, 0.1526], ["C", 0.6667, 0.3333, 0.1526], ["C", 0.8333, 0.6667, 0.1526], ["C", 0.8333, 0.1667, 0.1526], ["Si", 1.0, 0.5, 0.1879], ["Si", 0.1667, 0.8333, 0.1879], ["Si", 0.0, 0.0, 0.1879], ["Si", 0.1667, 0.3333, 0.1879], ["Si", 0.3333, 0.6667, 0.1879], ["Si", 0.3333, 0.1667, 0.1879], ["Si", 0.5, 0.5, 0.1879], ["Si", 0.6667, 0.8333, 0.1879], ["Si", 0.5, 1.0, 0.1879], ["Si", 0.6667, 0.3333, 0.1879], ["Si", 0.8333, 0.6667, 0.1879], ["Si", 0.8333, 0.1667, 0.1879], ["C", 0.1667, 0.6667, 0.1997], ["C", 0.3333, 0.0, 0.1997], ["C", 0.1667, 0.1667, 0.1997], ["C", 0.3333, 0.5, 0.1997], ["C", 0.5, 0.8333, 0.1997], ["C", 0.5, 0.3333, 0.1997], ["C", 0.6667, 0.6667, 0.1997], ["C", 0.8333, 0.0, 0.1997], ["C", 0.6667, 0.1667, 0.1997], ["C", 0.8333, 0.5, 0.1997], ["C", 0.0, 0.8333, 0.1997], ["C", 0.0, 0.3333, 0.1997], ["H", 0.1667, 0.6667, 0.2197], ["H", 0.3333, 0.0, 0.2197], ["H", 0.1667, 0.1667, 0.2197], ["H", 0.3333, 0.5, 0.2197], ["H", 0.5, 0.8333, 0.2197], ["H", 0.5, 0.3333, 0.2197], ["H", 0.6667, 0.6667, 0.2197], ["H", 0.8333, 0.0, 0.2197], ["H", 0.6667, 0.1667, 0.2197], ["H", 0.8333, 0.5, 0.2197], ["H", 0.0, 0.8333, 0.2197], ["H", 0.0, 0.3333, 0.2197], ["O", 0.2072, 0.4464, 0.6395], ["Sr", 0.4365, 0.566, 0.8003], ["O", 0.0454, 0.6731, 0.8396], ["N", 0.106, 0.8143, 0.5462], ["O", 0.6666, 0.6466, 0.8236], ["Sr", 0.316, 0.7678, 0.839], ["Sr", 0.7143, 0.7833, 0.6226], ["O", 0.1829, 0.8292, 0.9676], ["O", 0.4921, 0.5036, 0.5408], ["Sr", 0.7316, 0.9375, 0.8309], ["O", 0.134, 0.8412, 0.8982], ["O", 0.4776, 0.9712, 0.6117], ["Sr", 0.5412, 0.8315, 0.5662], ["O", 0.1179, 0.6965, 0.621], ["Al", 0.5785, 0.658, 0.7372], ["N", 0.261, 0.2579, 0.7915], ["N", 0.6308, 0.6388, 0.7692], ["Al", 0.6988, 0.2041, 0.78], ["Sr", 0.5022, 0.3592, 0.7617], ["O", 0.8759, 0.6924, 0.596], ["Sr", 0.2471, 0.4436, 0.7306], ["O", 0.8355, 0.289, 0.6341], ["Sr", 0.047, 0.6093, 0.577], ["O", 0.0306, 0.3578, 0.5832], ["Al", 0.0729, 0.7001, 0.8066], ["Sr", 0.6887, 0.6659, 0.8752], ["O", 0.6711, 0.3596, 0.5404], ["Sr", 0.0875, 0.991, 0.781], ["O", 0.487, 0.8079, 0.8069], ["Sr", 0.6758, 0.923, 0.7683], ["O", 0.2134, 0.8875, 0.8032], ["N", 0.3697, 0.0119, 0.8591], ["Sr", 0.3773, 0.1398, 0.6245], ["O", 0.5315, 0.0532, 0.7699], ["Sr", 0.5618, 0.2229, 0.8897], ["N", 0.1119, 0.5728, 0.79], ["O", 0.6358, 0.1069, 0.6938], ["Sr", 0.0206, 0.5758, 0.8841], ["O", 0.9173, 0.694, 0.7937], ["O", 0.7564, 0.4706, 0.876], ["N", 0.5617, 0.769, 0.6614], ["Sr", 0.9477, 0.9302, 0.5699], ["O", 0.3874, 0.6988, 0.9698], ["Al", 0.3171, 0.9035, 0.8885], ["O", 0.7019, 0.8363, 0.7233], ["Sr", 0.8589, 0.1821, 0.7151], ["O", 0.8425, 0.2525, 0.7573], ["Sr", 0.7408, 0.7185, 0.686], ["Sr", 0.3975, 0.4713, 0.6662], ["Sr", 0.0148, 0.3048, 0.7927], ["O", 0.7597, 0.1398, 0.8056], ["O", 0.5096, 0.482, 0.968], ["N", 0.9446, 0.0075, 0.966], ["Sr", 0.9154, 0.2275, 0.9507], ["Sr", 0.5338, 0.2694, 0.6968], ["N", 0.5489, 0.6909, 0.9114], ["Al", 0.4997, 0.3101, 0.9567], ["Sr", 0.113, 0.9655, 0.9419], ["O", 0.516, 0.3465, 0.9241], ["Sr", 0.7113, 0.1589, 0.5879], ["O", 0.1137, 0.9646, 0.6098], ["O", 0.8831, 0.7208, 0.6469], ["O", 0.8368, 0.6722, 0.9661], ["N", 0.6588, 0.2991, 0.9671], ["N", 0.4749, 0.9657, 0.9101], ["Sr", 0.0349, 0.4845, 0.6599], ["Sr", 0.6422, 0.0593, 0.6497], ["Sr", 0.5053, 0.8498, 0.7026], ["Sr", 0.0866, 0.9189, 0.856], ["O", 0.8437, 0.1658, 0.5422], ["O", 0.7228, 0.8246, 0.5421], ["O", 0.31, 0.7227, 0.8833], ["Sr", 0.7767, 0.4897, 0.8291], ["Sr", 0.6877, 0.7829, 0.9521], ["Al", 0.5168, 0.2226, 0.5562], ["O", 0.1492, 0.3175, 0.5402], ["Al", 0.4686, 0.7951, 0.9031], ["O", 0.9765, 0.4396, 0.9227], ["Al", 0.0091, 0.7798, 0.6213], ["N", 0.6643, 0.9987, 0.981], ["O", 0.4255, 0.6933, 0.742], ["Sr", 0.7219, 0.4433, 0.6281], ["N", 0.5148, 0.3255, 0.6554], ["Sr", 0.2925, 0.9578, 0.5763], ["O", 0.3438, 0.1803, 0.543], ["O", 0.1641, 0.3676, 0.9664], ["Al", 0.7628, 0.7159, 0.7944], ["Sr", 0.3314, 0.8014, 0.7708], ["O", 0.0636, 0.3931, 0.6999], ["O", 0.9837, 0.4689, 0.5403], ["Sr", 0.36, 0.7075, 0.6259], ["Sr", 0.0162, 0.2275, 0.6197], ["O", 0.3196, 0.6535, 0.5455], ["Sr", 0.452, 0.9964, 0.9537], ["N", 0.5197, 0.4981, 0.716], ["N", 0.2391, 0.3054, 0.7707], ["Sr", 0.8882, 0.5141, 0.7622], ["O", 0.8616, 0.8975, 0.863], ["N", 0.6792, 0.3553, 0.7895], ["O", 0.8127, 0.005, 0.5996], ["N", 0.5423, 0.2871, 0.5885], ["Sr", 0.7877, 0.4898, 0.936], ["Sr", 0.6749, 0.551, 0.5684], ["Sr", 0.4542, 0.0982, 0.8145], ["Sr", 0.1578, 0.6113, 0.9503], ["O", 0.5078, 0.6469, 0.5956], ["O", 0.8515, 0.9101, 0.7946], ["Sr", 0.3659, 0.4611, 0.9327], ["Al", 0.9992, 0.3227, 0.552], ["N", 0.5118, 0.0437, 0.548], ["Sr", 0.3227, 0.4422, 0.573], ["N", 0.3303, 0.1549, 0.9652]]}, "definitions": "The barrier for holes is the channel's valence edge less the insulator's, and that for electrons is the insulator's conduction edge less the channel's. By our own rule, the glass's valence edge passes over one filled level for every 20 anions, which in oxides usually puts it 0.2 to 0.7 eV under the highest, and with nitrogen can put it further. Its conduction edge passes over up to as many empty levels that are spread over fewer than ten atoms.", "notes_on_the_results": {"why_null": "Most of this design's stacks have no gap, so charge can cross their interfaces and pin the line-up. The mean barriers are left null, as are those of each stack with no gap."}, "run_times": ["r²SCAN and HSE06 on the channel's crystal (8 atoms): 8 s on 16 vCPUs (Intel Xeon).", "melt, quench and vibrations of the glass with PET-MAD, 6 runs (108 atoms): 1,659 to 2,059 s each on 4 vCPUs (AMD EPYC).", "r²SCAN relaxation of the glass in the DFT code, 5 runs (108 atoms): 147 to 1,600 s each on 16 vCPUs (AMD EPYC, Intel Xeon).", "levels of the glass in the DFT code, once with HSE06 and twice with dielectric-dependent PBE0, 5 runs (108 atoms): 513 to 756 s each on 16 vCPUs (Intel Xeon).", "r²SCAN relaxation of the glass in the DFT code, with no result: 1,129 s on 16 vCPUs (Intel Xeon).", "melt and quench of the insulator on the channel with PET-MAD, 10 runs (280 atoms): 734 to 1,917 s each on 16 vCPUs (AMD EPYC, Intel Xeon).", "r²SCAN relaxation of the stack in the DFT code, 10 runs (376 atoms): 388 to 1,860 s each on 16 vCPUs (Intel Xeon)."]}